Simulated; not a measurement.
{"formula": "Pb2HfO6", "space_group": "P4_2/mnm", "property": "Bader charges", "method": {"name": "r²SCAN, with Bader's analysis of the density", "program": "our DFT code", "known_error": "In our tests on over 100 crystals, our DFT code's and VASP's mean charges of an element differed by 0.01 e in the median, and by about 0.3 e at most, in perchlorates, where our DFT code's match a calculation with all the electrons."}, "notes": ["A Bader charge is not an oxidation state: in a salt it's usually smaller, and in an alloy it also counts how the atoms share the space.", "Our own script averages the atoms' charges, and gives any maximum of the density on a bond between two like atoms of a non-metal or metalloid to those atoms.", "The values leave out spin–orbit coupling.", "The remaining notes are on the crystal's structure and ground state.", "The gap in r²SCAN is typically 20 to 30% too narrow, by our tests."], "values": {"mean_charges_e": {"Pb": 2.22, "Hf": 2.76, "O": -1.2}, "mean_basin_volumes_Å3": {"Pb": 13.8, "Hf": 10.1, "O": 14.1}}, "structure": {"cell": {"a": 4.929, "c": 10.046}, "sites": [["Pb", "4e", 0, 0, 0.3343], ["Hf", "2a", 0, 0, 0], ["O", "4f", 0.2991, 0.2991, 0], ["O", "8j", 0.3093, 0.3093, 0.3391]], "relaxed_in": "r²SCAN", "starting_structure": "a calculated one from the Alexandria database"}, "ground_state": {"method": "r²SCAN", "program": "our DFT code", "energy_above_hull_meV_per_atom": 38, "magnetic_order": "none"}, "run_times": {"this_property": ["Our DFT code, r²SCAN single point with Bader charges (18 atoms, 192 k-points): 36 s on 4 vCPUs (Intel Xeon)."]}}